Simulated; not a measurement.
{"formula": "TlYCo2Cl8", "space_group": "R-3", "property": "magnetic ground state among collinear orders", "method": {"name": "r²SCAN+U+rVV10 (U = 2.3 eV on Co)", "program": "dft", "known_error": "On oxides and halides with a U in our tests, it told rightly whether a magnet has a net moment or is an antiferromagnet in 158 of 184, missed measured ordered moments by 0.3 μB on average, and gave an order to 10 of 11 that really have none. Its competing phases and elements may have used any of our builds. Put on one zero, their energies agreed within 0.13 meV per atom in nine of ten, but about one magnetic run in fifty ended in another state."}, "notes": ["The moments are spins alone, and a site's is that within a sphere whose radius is about 0.4 of its atom's shortest bond.", "A label such as Cl1 counts that element's sites, in the structure's order.", "The values with spin–orbit coupling rest on a further run, with no atom moved and the spins started along c. All the others leave it out.", "In our tests on five chlorides and bromides, the gap in r²SCAN with a U was up to 1.5 eV too narrow."], "caution": "Some of these results are doubtful; see the notes after them.", "structure": {"cell": {"a": 6.307, "c": 27.042}, "sites": [["Tl", "3a", 0, 0, 0], ["Y", "3b", 0, 0, 0.5], ["Co", "6c", 0, 0, 0.2522], ["Cl", "6c", 0, 0, 0.3336], ["Cl", "18f", 0.0013, 0.3179, 0.1099]], "relaxed_in": "r²SCAN+U+rVV10 (U = 2.3 eV on Co)", "starting_structure": "a calculated one from the Alexandria database"}, "values": {"magnetic_order": "antiferromagnetic", "kind_of_order_is_decided_in_this_method": false, "net_moment_μB_per_formula_unit": 0.0, "site_moments_μB": {"Co": [2.55, -2.55], "Cl1": [0.06, -0.06], "Cl2": [0.04, -0.04]}, "with_spin_orbit": {"sizes_of_spin_moments_μB": {"Co": 2.55}}, "without_it_on_the_same_k_points": {"sizes_of_spin_moments_μB": {"Co": 2.55}}, "list_of_orders": [{"order": "spins opposed in none of the Co–Co pairs at 5.70 Å and all at 5.89 Å", "energy_meV_per_magnetic_atom": -0.4}, {"order": "the ground state's order (spins opposed in all of the Co–Co pairs at 5.70 Å and all at 5.89 Å)", "energy_meV_per_magnetic_atom": -0.3}, {"order": "spins opposed in 1/3 of the Co–Co pairs at 5.70 Å and 1/3 at 5.89 Å", "energy_meV_per_magnetic_atom": -0.1}, {"order": "spins opposed in 2/3 of the Co–Co pairs at 5.70 Å and 1/3 at 5.89 Å", "energy_meV_per_magnetic_atom": -0.1}, {"order": "parallel spins", "energy_meV_per_magnetic_atom": 0}]}, "ground_state": {"method": "r²SCAN+U+rVV10", "program": "dft", "energy_above_hull_meV_per_atom": 78}, "notes_on_the_results": {"notes": ["By their coarse meshes of k-points, the list's energies can be several meV off.", "The lowest orders that were compared lie within 1 meV per magnetic atom of each other, so in this method the crystal would order only below about 10 K, if at all, unless other pairs of spins couple more strongly.", "The magnetic order is undecided, since the lowest states are too close to rank with confidence. One of them has a net moment of 6.0 μB per formula unit, and the values are for another. Spins are opposed in all of the Co–Co pairs at 5.70 Å and in all at 5.89 Å. The spins form alternating (001) layers, 4.4 to 4.6 Å apart.", "This is the lowest state found from nine collinear starts. The list's distances and energies, per Co, are from rougher runs with fewer k-points, on the structure relaxed from parallel spins. With the full k-points, and relaxed only where that promised a gain, this state lies 0.3 meV per Co below parallel spins. Relaxing this order promised next to no gain, so its structure is the one to which the parallel start relaxed. The order that is lowest in the list has no final run to set against this one, so the pattern of the opposed spins is in doubt. The gap depends on the order: in r²SCAN+U+rVV10 and on the same k-points, another state, with a net moment of 6.0 μB per formula unit, has a gap that is 0.17 eV narrower. The list leaves out further states, from 0.0 up.", "The electrons with a U may settle in several states, and this is the lowest that a search found in this cell."]}}